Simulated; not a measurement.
{"series": "on α-cristobalite SiO₂(101) with 4.9 NH₂ per nm²: HfL₄ binds at N–H and loses L as HL", "what_changes": "the ligand L", "about": "These values are gathered from the members' own records, and the series may have further members that aren't given here. A pair of members is compared in the methods that have both. The methods disagree on it if two put it in opposite orders, each by more than any stated margin, and it's otherwise too close to tell if one is within that margin. Signs are counted likewise. A percentage is null where the mean size is within the margin. Agreement between methods doesn't show that they're right.", "quantities": [{"quantity": "the adsorption energy, in eV", "methods_and_checks": ["Plane-wave PAW DFT on slabs in the DFT code, with no zero-point terms. A learned potential proposed the structures, r²SCAN+rVV10 converged them, and any other method is a single point on those. This sort of step missed our check against measurements. Against 4 measured apparent activation energies, of silanes with silica's OH and of water with Al–CH₃, with zero-point terms added, r²SCAN+rVV10 was off by 0.27 eV on average (31% of their mean size), and too low in 2. On the same structures the error was 0.26 eV (30%) in HSE06-D3(BJ), 0.28 eV (33%) in rev-vdW-DF2, 0.48 eV (56%) in RPBE. Of 5 differences over 0.3 eV between those cases, r²SCAN+rVV10 had the right sign in 3, and was off by 0.45 eV (55%) on average. One reference was measured in supercritical CO₂, and one is our slope through two measured rates. No barrier of a metal precursor, or on a nitride, was checked. As a rough test of energies, one molecule's ligand exchanges in r²SCAN+rVV10 released this share of a whole cycle's measured heat, which includes the film's condensation: 72% for Al₂O₃. RPBE has no dispersion term, so can put a state that dispersion binds, as it does a large adsorbed molecule, far too high. The methods' agreement is therefore also counted without it."], "members": [{"member": "Cl", "r²SCAN+rVV10": -1.72, "HSE06-D3(BJ)": -1.81, "rev-vdW-DF2": -1.43, "RPBE": -0.05, "ωB97M-V": -1.85}, {"member": "NEtMe", "r²SCAN+rVV10": -0.97, "HSE06-D3(BJ)": -1.03, "rev-vdW-DF2": -0.84, "RPBE": 0.64, "ωB97M-V": -1.02}], "agreement": {"margin": 0.03, "all methods but RPBE": {"on_each_member's_sign": {"agree": 2, "disagree": 0}, "on_each_pair's_order": {"agree": 1, "disagree": 0}}, "all methods": {"on_each_member's_sign": {"agree": 1, "disagree": 1}, "on_each_pair's_order": {"agree": 1, "disagree": 0}}, "HSE06-D3(BJ) against r²SCAN+rVV10": {"on_each_member's_sign": {"agree": 2, "disagree": 0}, "on_each_pair's_order": {"agree": 1, "disagree": 0}, "mean_difference": -0.075, "mean_absolute_difference_as_percent_of_the_mean_size": 5.6, "mean_absolute_difference_in_changes_between_members_as_percent_of_their_mean_size": 4.0}, "rev-vdW-DF2 against r²SCAN+rVV10": {"on_each_member's_sign": {"agree": 2, "disagree": 0}, "on_each_pair's_order": {"agree": 1, "disagree": 0}, "mean_difference": 0.21, "mean_absolute_difference_as_percent_of_the_mean_size": 15.6, "mean_absolute_difference_in_changes_between_members_as_percent_of_their_mean_size": 21.3}, "ωB97M-V against r²SCAN+rVV10": {"on_each_member's_sign": {"agree": 2, "disagree": 0}, "on_each_pair's_order": {"agree": 1, "disagree": 0}, "mean_difference": -0.09, "mean_absolute_difference_as_percent_of_the_mean_size": 6.7, "mean_absolute_difference_in_changes_between_members_as_percent_of_their_mean_size": 10.7}, "RPBE against r²SCAN+rVV10": {"on_each_member's_sign": {"agree": 1, "disagree": 1}, "on_each_pair's_order": {"agree": 1, "disagree": 0}, "mean_difference": 1.64, "mean_absolute_difference_as_percent_of_the_mean_size": 121.9, "mean_absolute_difference_in_changes_between_members_as_percent_of_their_mean_size": 8.0}}}, {"quantity": "the reaction energy, in eV", "methods_and_checks": ["Plane-wave PAW DFT on slabs in the DFT code, with no zero-point terms. A learned potential proposed the structures, r²SCAN+rVV10 converged them, and any other method is a single point on those. This sort of step missed our check against measurements. Against 4 measured apparent activation energies, of silanes with silica's OH and of water with Al–CH₃, with zero-point terms added, r²SCAN+rVV10 was off by 0.27 eV on average (31% of their mean size), and too low in 2. On the same structures the error was 0.26 eV (30%) in HSE06-D3(BJ), 0.28 eV (33%) in rev-vdW-DF2, 0.48 eV (56%) in RPBE. Of 5 differences over 0.3 eV between those cases, r²SCAN+rVV10 had the right sign in 3, and was off by 0.45 eV (55%) on average. One reference was measured in supercritical CO₂, and one is our slope through two measured rates. No barrier of a metal precursor, or on a nitride, was checked. As a rough test of energies, one molecule's ligand exchanges in r²SCAN+rVV10 released this share of a whole cycle's measured heat, which includes the film's condensation: 72% for Al₂O₃. RPBE has no dispersion term, so can put a state that dispersion binds, as it does a large adsorbed molecule, far too high. The methods' agreement is therefore also counted without it."], "members": [{"member": "Cl", "r²SCAN+rVV10": -0.28, "HSE06-D3(BJ)": -0.38, "rev-vdW-DF2": -0.07, "RPBE": 0.77, "ωB97M-V": -0.44}, {"member": "NEtMe", "note": "In RPBE another of its products lies lower.", "r²SCAN+rVV10": -0.91, "HSE06-D3(BJ)": -1.0, "rev-vdW-DF2": -0.74, "RPBE": 0.41, "ωB97M-V": -1.0}], "agreement": {"margin": 0.03, "all methods but RPBE": {"on_each_member's_sign": {"agree": 2, "disagree": 0}, "on_each_pair's_order": {"agree": 1, "disagree": 0}}, "all methods": {"on_each_member's_sign": {"agree": 0, "disagree": 2}, "on_each_pair's_order": {"agree": 1, "disagree": 0}}, "HSE06-D3(BJ) against r²SCAN+rVV10": {"on_each_member's_sign": {"agree": 2, "disagree": 0}, "on_each_pair's_order": {"agree": 1, "disagree": 0}, "mean_difference": -0.095, "mean_absolute_difference_as_percent_of_the_mean_size": 16.0, "mean_absolute_difference_in_changes_between_members_as_percent_of_their_mean_size": 1.6}, "rev-vdW-DF2 against r²SCAN+rVV10": {"on_each_member's_sign": {"agree": 2, "disagree": 0}, "on_each_pair's_order": {"agree": 1, "disagree": 0}, "mean_difference": 0.19, "mean_absolute_difference_as_percent_of_the_mean_size": 31.9, "mean_absolute_difference_in_changes_between_members_as_percent_of_their_mean_size": 6.3}, "ωB97M-V against r²SCAN+rVV10": {"on_each_member's_sign": {"agree": 2, "disagree": 0}, "on_each_pair's_order": {"agree": 1, "disagree": 0}, "mean_difference": -0.125, "mean_absolute_difference_as_percent_of_the_mean_size": 21.0, "mean_absolute_difference_in_changes_between_members_as_percent_of_their_mean_size": 11.1}, "RPBE against r²SCAN+rVV10": {"on_each_member's_sign": {"agree": 0, "disagree": 2}, "on_each_pair's_order": {"agree": 1, "disagree": 0}, "mean_difference": 1.19, "mean_absolute_difference_as_percent_of_the_mean_size": 199.2, "mean_absolute_difference_in_changes_between_members_as_percent_of_their_mean_size": 42.9}}}]}